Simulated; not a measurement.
{"formula": "MgAg2Au8", "space_group": "C2/m", "property": "electric field gradients and quadrupole couplings", "method": {"name": "r²SCAN", "program": "dft", "known_error": "These runs use's own PAW data, which differ from the ground state's."}, "notes": ["The gradients are for atoms at rest. Vzz is the tensor's principal value of largest size. A coupling is the size of eQVzz/h, for the isotope's tabulated quadrupole moment Q (Stone, IAEA, INDC(NDS)-0833, 2021). A site's number counts its element's sites in the structure's order.", "Spin–orbit coupling is left out, which can move the gradients at and beside Au. In our tests it moved some heavy elements' by next to nothing, and Bi's in Bi₂Se₃ by over half."], "caution": "Some of these results are doubtful; see the notes after them.", "values": {"sites": {"Mg": {"Vzz_1e21_V_per_m2": -0.07, "asymmetry": 0.41, "isotope": "25Mg", "quadrupole_coupling_size_MHz": 0.314, "highest_NQR_line_MHz": 0.091}, "Ag": {"Vzz_1e21_V_per_m2": -1.03, "asymmetry": 0.63}, "Au1": {"Vzz_1e21_V_per_m2": 4.63, "asymmetry": 0.69, "Vzz_axis": "along its bonds to Au and Mg", "isotope": "197Au", "quadrupole_coupling_size_MHz": 61.2, "highest_NQR_line_MHz": 32.9}, "Au2": {"Vzz_1e21_V_per_m2": 4.48, "asymmetry": 0.89, "Vzz_axis": "at 48° to its shortest bond (to Au)", "isotope": "197Au", "quadrupole_coupling_size_MHz": 59.2, "highest_NQR_line_MHz": 33.3}, "Au3": {"Vzz_1e21_V_per_m2": -8.86, "asymmetry": 0.36, "Vzz_axis": "at 43° to its shortest bond (to Au)", "isotope": "197Au", "quadrupole_coupling_size_MHz": 117, "highest_NQR_line_MHz": 59.9}, "Au4": {"Vzz_1e21_V_per_m2": -6.76, "asymmetry": 0.26, "Vzz_axis": "at 40° to its shortest bond (to Au)", "isotope": "197Au", "quadrupole_coupling_size_MHz": 89.4, "highest_NQR_line_MHz": 45.2}}}, "structure": {"cell": {"a": 14.875, "b": 4.085, "c": 6.529, "beta": 105.33}, "sites": [["Mg", "2a", 0, 0, 0], ["Ag", "4i", 0.2749, 0, 0.3677], ["Au", "4i", 0.0904, 0, 0.4452], ["Au", "4i", 0.1812, 0, 0.911], ["Au", "4i", 0.3651, 0, 0.8219], ["Au", "4i", 0.4542, 0, 0.2705]], "relaxed_in": "r²SCAN", "starting_structure": "a calculated one from the Alexandria database"}, "ground_state": {"method": "r²SCAN", "program": "dft", "energy_above_hull_meV_per_atom": 2, "magnetic_order": "none"}, "notes_on_the_results": {"notes": ["At Au2, a coarser mesh of k-points changes the gradient by 6%.", "By Löwdin's projections in the DFT code, Au1's d orbitals hold 9.80 electrons, and dxy + dx²−y² − (dxz + dyz)/2 − dz² is 0.00, with z along the axis of Vzz; Au3's d orbitals hold 9.79 electrons, and dxy + dx²−y² − (dxz + dyz)/2 − dz² is +0.01, with z along the axis of Vzz; Au4's d orbitals hold 9.79 electrons, and dxy + dx²−y² − (dxz + dyz)/2 − dz² is +0.01, with z along the axis of Vzz. These counts move charge from anions to cations, so they compare only between sites with like neighbours, and to about 0.03 electron. A positive imbalance makes Vzz more positive, but uneven p orbitals, which aren't counted, often outweigh it.", "The gradient at Au1, Au2, Au3 and Au4 is less sure than the known error says. Those of linear gold(I) were 11 to 38% too small, and those of square-planar gold(III) up to 1.9 mm/s off, most of all where the measured one is near zero.", "At Mg and Ag, a coarser mesh of k-points may change the gradient by up to a quarter, or by 0.04 × 10²¹ V/m² where it is small.", "Where the asymmetry is near 1, Vzz's sign and axis say little."]}, "run_times": {"this_property": ["r²SCAN single point with electric field gradients (11 atoms, 1,080 k-points): 37 s on 16 vCPUs (Intel Xeon).", "r²SCAN single point with electric field gradients on a coarser k-mesh as a check (11 atoms, 450 k-points): 48 s on 4 vCPUs (Intel Xeon).", "r²SCAN single point (11 atoms, 450 k-points): 19 s on 16 vCPUs (Intel Xeon).", "Together these used 18 vCPU-minutes."]}}